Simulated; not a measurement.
{"material": "amorphous TiO₂ on InGaSb₂", "family": "amorphous insulators on silicon, germanium and other cubic channels", "design": {"channel": "InGaSb2", "host": "Ti", "guest": null, "share": 0.4, "nitrogen": 0}, "what": "one periodic stack of amorphous TiO₂ and InGaSb₂(001), with two interfaces", "formula": "Ga24In24Ti56O124Sb40", "method": "A stack is periodic, with two abrupt interfaces on InGaSb₂(001), and has no native oxide, interlayer, hydrogen or fixed charge. Both of the channel's faces end in Ga and In. The insulator has just enough extra anions to take the electrons of the faces' cut bonds. The channel is an unstrained, ordered cell of eight atoms, and not a random alloy. The insulator was melted and quenched between the faces by the learned potential PET-MAD, with every mass set to 25 u, under restraints that keep the channel whole, its back bonds free of anions, the anions apart and the film unpolarised. Then r²SCAN relaxed it for up to about eight steps at one k-point, with the channel's inner planes held, and lined up the two sides by the potentials at their atoms. The insulator's edges are medians over 6 cells of the glass alone, which PET-MAD quenched and r²SCAN relaxed. They are from PBE0 with 1/ε∞ of exact exchange, in one snapshot of PET-MAD's zero-point and 300 K vibrations. The channel's edges are HSE06's at r²SCAN's lattice, with the valence edge raised as spin–orbit coupling raises r²SCAN's. The code is our DFT code, but for the channel's lattice and spin–orbit shift and the glass's ε∞, which are VASP's.", "check_against_measurements": {"summary": "This method failed its check, against internal photoemission from one group on 12 channels and photoemission from seven groups on silicon. Between channels, a change in the insulator's conduction edge over the channel's valence edge was 0.68 eV off (root mean square), where 0.5 was allowed and predicting no change gives 0.70. A change of insulator was 0.69 eV off for electrons, against 0.64, and 0.87 for holes, against 0.92. Without silica, both were about twice as far off as predicting no change. Against internal photoemission, the conduction edges of insulators other than silica lay 0.5 eV too low on silicon, on average, and 0.5 eV too high on germanium. Barriers for holes were 0.7 eV too high on average, and Al₂O₃'s and HfO₂'s on silicon 0.9 to 2.3 eV too high. Nine of the alloy channels weren't compared, SiGe among them. The channel's gap, which the barrier for electrons subtracts, is unchecked, as are the density, the permittivity and the bonds.", "properties": {}}, "caveats": ["The potential feels no long-range field, and it sets where the ions near the interface end up, and so the interface's dipole. Melting eight pairs again in r²SCAN moved their mean barriers by up to 0.7 eV, and the standard errors leave that out.", "A stack has a gap if r²SCAN gives it over 0.3 eV at its one k-point. The others are averaged in, and the mean is unsound if they are the majority.", "By our own rule, a cell is partly crystallised if its cations' strongest Bragg peak is over half a perfect crystal's. Glassy ones have 0.15 to 0.4 of it, and some lie between.", "The hybrid's gaps of these glasses can miss those of real films by about 2 eV either way. Silica's is 9.9 eV against a measured 8.9 (Afanas'ev and Stesmans, 2000)."], "caution": "Some of these results are doubtful; see the notes after them.", "this_stack": {"electron_barrier_ev": 1.48, "hole_barrier_ev": 3.059, "r2scan_gap_at_one_k_point_ev": 0.905}, "mean_of_all_stacks": {"electron_barrier_ev": 1.469, "hole_barrier_ev": 3.071, "percent_with_a_gap": 100.0}, "partly_crystallised": false, "strongest_bragg_peak_of_the_cations": 0.228, "mean_atom_of_the_channel_faces": {"bonds_to_insulator_anions": 2.125, "bonds_to_insulator_cations": 0.188, "bonds_along_the_face": 0.0, "share_with_under_four_bonds": 0.125}, "largest_force_left_ev_angstrom": 0.455, "quench_ps": 14.4, "structure_from_learned_potential": {"lattice_angstrom": [[12.697, 0.0, 0.0], [0.0, 12.697, 0.0], [0.0, 0.0, 33.234]], "sites_fractional": [["Ga", 0.0181, 0.0551, 0.4808], ["In", 0.2395, 0.2445, 0.4853], ["Ga", 0.9928, 0.4966, 0.4653], ["In", 0.2836, 0.7945, 0.4632], ["Ga", 0.4452, 0.995, 0.4938], ["In", 0.7513, 0.2665, 0.4943], ["Ga", 0.5346, 0.5261, 0.4644], ["In", 0.7105, 0.7528, 0.4769], ["Sb", 0.1231, 0.3702, 0.4274], ["Sb", 0.38, 0.1294, 0.4334], ["Sb", 0.1017, 0.8875, 0.4336], ["Sb", 0.389, 0.6305, 0.4243], ["Sb", 0.6286, 0.3649, 0.4284], ["Sb", 0.8779, 0.1443, 0.4322], ["Sb", 0.5958, 0.8862, 0.428], ["Sb", 0.8742, 0.6404, 0.4316], ["Ga", 0.9994, 0.2503, 0.3811], ["In", 0.2496, 0.0031, 0.3843], ["Ga", 0.0001, 0.7524, 0.3828], ["In", 0.251, 0.5003, 0.3809], ["Ga", 0.4983, 0.2467, 0.3832], ["In", 0.7508, 0.9976, 0.3852], ["Ga", 0.5082, 0.7565, 0.3788], ["In", 0.7538, 0.502, 0.3824], ["Sb", 0.1164, 0.125, 0.3343], ["Sb", 0.3836, 0.375, 0.3343], ["Sb", 0.1164, 0.625, 0.3343], ["Sb", 0.3836, 0.875, 0.3343], ["Sb", 0.6164, 0.125, 0.3343], ["Sb", 0.8836, 0.375, 0.3343], ["Sb", 0.6164, 0.625, 0.3343], ["Sb", 0.8836, 0.875, 0.3343], ["Ga", 0.0, 0.0, 0.2865], ["In", 0.25, 0.25, 0.2865], ["Ga", 0.0, 0.5, 0.2865], ["In", 0.25, 0.75, 0.2865], ["Ga", 0.5, 0.0, 0.2865], ["In", 0.75, 0.25, 0.2865], ["Ga", 0.5, 0.5, 0.2865], ["In", 0.75, 0.75, 0.2865], ["Sb", 0.1164, 0.375, 0.2388], ["Sb", 0.3836, 0.125, 0.2388], ["Sb", 0.1164, 0.875, 0.2388], ["Sb", 0.3836, 0.625, 0.2388], ["Sb", 0.6164, 0.375, 0.2388], ["Sb", 0.8836, 0.125, 0.2388], ["Sb", 0.6164, 0.875, 0.2388], ["Sb", 0.8836, 0.625, 0.2388], ["Ga", 0.0, 0.25, 0.191], ["In", 0.25, 0.0, 0.191], ["Ga", 0.0, 0.75, 0.191], ["In", 0.25, 0.5, 0.191], ["Ga", 0.5, 0.25, 0.191], ["In", 0.75, 0.0, 0.191], ["Ga", 0.5, 0.75, 0.191], ["In", 0.75, 0.5, 0.191], ["Sb", 0.1164, 0.125, 0.1433], ["Sb", 0.3836, 0.375, 0.1433], ["Sb", 0.1164, 0.625, 0.1433], ["Sb", 0.3836, 0.875, 0.1433], ["Sb", 0.6164, 0.125, 0.1433], ["Sb", 0.8836, 0.375, 0.1433], ["Sb", 0.6164, 0.625, 0.1433], ["Sb", 0.8836, 0.875, 0.1433], ["Ga", 0.0048, 0.9921, 0.0965], ["In", 0.2563, 0.2443, 0.0935], ["Ga", 0.9967, 0.5003, 0.094], ["In", 0.2522, 0.7471, 0.0948], ["Ga", 0.49, 0.0051, 0.0972], ["In", 0.7483, 0.2551, 0.0963], ["Ga", 0.5008, 0.4965, 0.0954], ["In", 0.7562, 0.7465, 0.0936], ["Sb", 0.1164, 0.3722, 0.0484], ["Sb", 0.3784, 0.1113, 0.0431], ["Sb", 0.123, 0.8725, 0.0455], ["Sb", 0.3746, 0.6102, 0.0476], ["Sb", 0.6243, 0.3833, 0.0474], ["Sb", 0.8867, 0.1226, 0.0544], ["Sb", 0.6091, 0.8786, 0.0547], ["Sb", 0.8898, 0.6252, 0.042], ["Ga", 0.0268, 0.2172, 0.0075], ["In", 0.233, 0.9932, 0.9878], ["Ga", 0.0373, 0.7267, 0.997], ["In", 0.2289, 0.5017, 0.9949], ["Ga", 0.5213, 0.2346, 0.0079], ["In", 0.7232, 0.0295, 0.0126], ["Ga", 0.5167, 0.731, 0.0121], ["In", 0.7425, 0.5162, 0.993], ["O", 0.1184, 0.1196, 0.9837], ["Ti", 0.5062, 0.5488, 0.6397], ["O", 0.7385, 0.8827, 0.7458], ["O", 0.0699, 0.0886, 0.8021], ["O", 0.1701, 0.5234, 0.6574], ["O", 0.5436, 0.6418, 0.6812], ["O", 0.0829, 0.7139, 0.7069], ["O", 0.7433, 0.2465, 0.9142], ["O", 0.6429, 0.0195, 0.7841], ["O", 0.4833, 0.2888, 0.5889], ["Ti", 0.0134, 0.8806, 0.9052], ["O", 0.0491, 0.5525, 0.8965], ["O", 0.8433, 0.8743, 0.8165], ["Ti", 0.0321, 0.4546, 0.6367], ["Ti", 0.9734, 0.7012, 0.6696], ["Ti", 0.5679, 0.2986, 0.6334], ["O", 0.177, 0.7858, 0.8921], ["O", 0.48, 0.4804, 0.5129], ["Ti", 0.7498, 0.0383, 0.7415], ["O", 0.9529, 0.2076, 0.9578], ["O", 0.2369, 0.2235, 0.8262], ["O", 0.9586, 0.5745, 0.6453], ["Ti", 0.2968, 0.6199, 0.7947], ["Ti", 0.47, 0.3689, 0.9192], ["O", 0.977, 0.4753, 0.5178], ["Ti", 0.1165, 0.1101, 0.5597], ["Ti", 0.8897, 0.1589, 0.5603], ["O", 0.8429, 0.402, 0.9683], ["Ti", 0.2285, 0.4476, 0.8963], ["Ti", 0.0928, 0.8407, 0.7301], ["O", 0.7021, 0.1816, 0.7484], ["O", 0.3643, 0.5888, 0.6403], ["O", 0.6321, 0.1519, 0.9838], ["Ti", 0.3272, 0.9047, 0.7847], ["Ti", 0.857, 0.5481, 0.7736], ["Ti", 0.4879, 0.8806, 0.9254], ["O", 0.2812, 0.4761, 0.802], ["O", 0.5788, 0.9996, 0.5135], ["O", 0.2383, 0.8733, 0.7396], ["O", 0.4716, 0.7802, 0.6163], ["O", 0.8767, 0.2149, 0.8073], ["O", 0.4721, 0.1415, 0.8272], ["Ti", 0.7122, 0.6568, 0.6867], ["Ti", 0.6952, 0.5353, 0.8766], ["O", 0.6267, 0.8513, 0.9127], ["O", 0.0716, 0.2923, 0.7747], ["O", 0.8926, 0.2925, 0.7381], ["Ti", 0.0099, 0.3787, 0.7311], ["Ti", 0.8676, 0.3076, 0.9319], ["O", 0.5399, 0.3937, 0.7453], ["O", 0.2444, 0.6747, 0.5902], ["O", 0.3367, 0.3955, 0.698], ["Ti", 0.4298, 0.3975, 0.5524], ["Ti", 0.2426, 0.4958, 0.7056], ["Ti", 0.356, 0.1672, 0.7956], ["O", 0.9814, 0.0064, 0.6415], ["O", 0.6188, 0.535, 0.8211], ["Ti", 0.2356, 0.5412, 0.6052], ["O", 0.5419, 0.5165, 0.5862], ["O", 0.7879, 0.6352, 0.8579], ["O", 0.7063, 0.0483, 0.9024], ["O", 0.6624, 0.3787, 0.5275], ["Ti", 0.1158, 0.8054, 0.8304], ["Ti", 0.2824, 0.9087, 0.6858], ["O", 0.6607, 0.2563, 0.8187], ["O", 0.4551, 0.2983, 0.9657], ["O", 0.5236, 0.4219, 0.6601], ["O", 0.7559, 0.4298, 0.7767], ["Ti", 0.5306, 0.6551, 0.8296], ["Ti", 0.3404, 0.7428, 0.6271], ["O", 0.0195, 0.1255, 0.7172], ["O", 0.7686, 0.4151, 0.8669], ["Ti", 0.5477, 0.8229, 0.6653], ["O", 0.7938, 0.0399, 0.6857], ["O", 0.1766, 0.6784, 0.8081], ["O", 0.0202, 0.7644, 0.9433], ["Ti", 0.1284, 0.6611, 0.9176], ["O", 0.4793, 0.7506, 0.9573], ["O", 0.6764, 0.7799, 0.6572], ["O", 0.6144, 0.6332, 0.9936], ["O", 0.0821, 0.1547, 0.8881], ["Ti", 0.7534, 0.9184, 0.9188], ["O", 0.3129, 0.6013, 0.7319], ["Ti", 0.2754, 0.9044, 0.8933], ["O", 0.9203, 0.3998, 0.6059], ["Ti", 0.9861, 0.1653, 0.772], ["O", 0.0155, 0.7919, 0.6299], ["O", 0.3194, 0.2925, 0.7643], ["Ti", 0.6197, 0.5027, 0.7665], ["Ti", 0.6677, 0.3085, 0.8723], ["O", 0.1255, 0.9803, 0.5823], ["Ti", 0.5925, 0.8741, 0.7735], ["O", 0.0221, 0.2087, 0.5801], ["O", 0.7286, 0.5496, 0.6527], ["O", 0.1451, 0.1085, 0.5023], ["O", 0.0411, 0.8365, 0.7819], ["O", 0.412, 0.8638, 0.8805], ["Ti", 0.0196, 0.3669, 0.55], ["O", 0.3757, 0.0756, 0.5313], ["O", 0.1241, 0.9642, 0.9333], ["O", 0.7709, 0.9228, 0.9709], ["O", 0.8776, 0.0407, 0.759], ["O", 0.4249, 0.0893, 0.613], ["Ti", 0.4356, 0.3125, 0.7244], ["O", 0.198, 0.4076, 0.9454], ["O", 0.3645, 0.0199, 0.6884], ["O", 0.4715, 0.2324, 0.6782], ["Ti", 0.555, 0.6207, 0.94], ["O", 0.9381, 0.5072, 0.7331], ["O", 0.5677, 0.9669, 0.6655], ["O", 0.6956, 0.3534, 0.6186], ["O", 0.8193, 0.1397, 0.6085], ["O", 0.5098, 0.6057, 0.7659], ["Ti", 0.724, 0.0608, 0.6332], ["Ti", 0.8652, 0.7507, 0.8475], ["Ti", 0.6081, 0.1259, 0.9276], ["O", 0.1241, 0.3203, 0.5222], ["O", 0.6944, 0.5548, 0.9322], ["O", 0.7104, 0.5937, 0.739], ["Ti", 0.58, 0.1514, 0.7919], ["O", 0.2537, 0.8676, 0.8284], ["O", 0.5814, 0.4208, 0.8851], ["O", 0.888, 0.2857, 0.5321], ["O", 0.363, 0.2885, 0.5276], ["O", 0.3729, 0.7556, 0.7717], ["Ti", 0.6384, 0.5093, 0.5414], ["O", 0.5699, 0.6432, 0.8829], ["Ti", 0.2052, 0.3576, 0.7941], ["O", 0.323, 0.4585, 0.5769], ["O", 0.374, 0.784, 0.6839], ["Ti", 0.0398, 0.0906, 0.9338], ["O", 0.353, 0.3788, 0.8893], ["O", 0.6949, 0.9738, 0.5924], ["Ti", 0.7011, 0.9838, 0.5364], ["O", 0.7597, 0.8657, 0.5174], ["O", 0.6176, 0.1574, 0.6408], ["O", 0.2498, 0.5873, 0.9059], ["O", 0.2352, 0.1733, 0.5801], ["O", 0.068, 0.9317, 0.8571], ["O", 0.8561, 0.8303, 0.8942], ["O", 0.1107, 0.4588, 0.5889], ["O", 0.5478, 0.2347, 0.898], ["O", 0.474, 0.5085, 0.9435], ["O", 0.3921, 0.6383, 0.8354], ["Ti", 0.3727, 0.1688, 0.5689], ["O", 0.3291, 0.9166, 0.9453], ["O", 0.9684, 0.0552, 0.5342], ["Ti", 0.0057, 0.4539, 0.8606], ["O", 0.0051, 0.7357, 0.8581], ["O", 0.1324, 0.9372, 0.6846], ["O", 0.5136, 0.0221, 0.9357], ["O", 0.3935, 0.8638, 0.4951], ["O", 0.1388, 0.4024, 0.8491], ["O", 0.9543, 0.3531, 0.8918], ["O", 0.6401, 0.6022, 0.4954], ["O", 0.7587, 0.537, 0.5699], ["O", 0.8682, 0.698, 0.7833], ["O", 0.4655, 0.9343, 0.7839], ["O", 0.7633, 0.1198, 0.5272], ["O", 0.2496, 0.861, 0.6327], ["O", 0.142, 0.6345, 0.975], ["O", 0.29, 0.0492, 0.7834], ["O", 0.9543, 0.8856, 0.7162], ["Ti", 0.9471, 0.0244, 0.6935], ["Ti", 0.158, 0.1062, 0.8465], ["Ti", 0.4396, 0.6936, 0.7306], ["O", 0.8466, 0.7095, 0.6934], ["Ti", 0.0895, 0.9146, 0.6285], ["Ti", 0.871, 0.8374, 0.7668], ["O", 0.4748, 0.1818, 0.7547], ["O", 0.0386, 0.3615, 0.6787], ["O", 0.2625, 0.0371, 0.8727], ["O", 0.5458, 0.8064, 0.7256], ["Ti", 0.4771, 0.0858, 0.6609], ["O", 0.934, 0.9986, 0.9214], ["Ti", 0.7882, 0.4618, 0.6138], ["O", 0.5987, 0.7759, 0.8114], ["O", 0.9387, 0.4996, 0.8141], ["O", 0.1532, 0.4415, 0.743], ["Ti", 0.7848, 0.2812, 0.7767]]}, "structure_after_r2scan": {"lattice_angstrom": [[12.697, 0.0, 0.0], [0.0, 12.697, 0.0], [0.0, 0.0, 33.234]], "sites_fractional": [["Ga", 0.0195, 0.0539, 0.4804], ["In", 0.2386, 0.2452, 0.4831], ["Ga", 0.9953, 0.4999, 0.4659], ["In", 0.2818, 0.795, 0.4666], ["Ga", 0.4463, 0.9973, 0.4943], ["In", 0.7539, 0.263, 0.4916], ["Ga", 0.5133, 0.538, 0.4706], ["In", 0.7082, 0.7548, 0.4763], ["Sb", 0.1212, 0.3718, 0.4266], ["Sb", 0.3823, 0.1305, 0.4341], ["Sb", 0.1023, 0.8859, 0.435], ["Sb", 0.3858, 0.6408, 0.4224], ["Sb", 0.6183, 0.3748, 0.4348], ["Sb", 0.8798, 0.1465, 0.432], ["Sb", 0.5951, 0.8897, 0.4278], ["Sb", 0.8732, 0.6421, 0.433], ["Ga", 0.9993, 0.2502, 0.38], ["In", 0.2502, 0.0029, 0.3849], ["Ga", 0.9997, 0.753, 0.3827], ["In", 0.2515, 0.5016, 0.3809], ["Ga", 0.4992, 0.2475, 0.3837], ["In", 0.7528, 0.9995, 0.3853], ["Ga", 0.5108, 0.76, 0.3775], ["In", 0.7518, 0.5, 0.3844], ["Sb", 0.1164, 0.125, 0.3343], ["Sb", 0.3836, 0.375, 0.3343], ["Sb", 0.1164, 0.625, 0.3343], ["Sb", 0.3836, 0.875, 0.3343], ["Sb", 0.6164, 0.125, 0.3343], ["Sb", 0.8836, 0.375, 0.3343], ["Sb", 0.6164, 0.625, 0.3343], ["Sb", 0.8836, 0.875, 0.3343], ["Ga", 0.0, 0.0, 0.2865], ["In", 0.25, 0.25, 0.2865], ["Ga", 0.0, 0.5, 0.2865], ["In", 0.25, 0.75, 0.2865], ["Ga", 0.5, 0.0, 0.2865], ["In", 0.75, 0.25, 0.2865], ["Ga", 0.5, 0.5, 0.2865], ["In", 0.75, 0.75, 0.2865], ["Sb", 0.1164, 0.375, 0.2388], ["Sb", 0.3836, 0.125, 0.2388], ["Sb", 0.1164, 0.875, 0.2388], ["Sb", 0.3836, 0.625, 0.2388], ["Sb", 0.6164, 0.375, 0.2388], ["Sb", 0.8836, 0.125, 0.2388], ["Sb", 0.6164, 0.875, 0.2388], ["Sb", 0.8836, 0.625, 0.2388], ["Ga", 0.0, 0.25, 0.191], ["In", 0.25, 0.0, 0.191], ["Ga", 0.0, 0.75, 0.191], ["In", 0.25, 0.5, 0.191], ["Ga", 0.5, 0.25, 0.191], ["In", 0.75, 0.0, 0.191], ["Ga", 0.5, 0.75, 0.191], ["In", 0.75, 0.5, 0.191], ["Sb", 0.1164, 0.125, 0.1433], ["Sb", 0.3836, 0.375, 0.1433], ["Sb", 0.1164, 0.625, 0.1433], ["Sb", 0.3836, 0.875, 0.1433], ["Sb", 0.6164, 0.125, 0.1433], ["Sb", 0.8836, 0.375, 0.1433], ["Sb", 0.6164, 0.625, 0.1433], ["Sb", 0.8836, 0.875, 0.1433], ["Ga", 0.0025, 0.9956, 0.0962], ["In", 0.2541, 0.2458, 0.0934], ["Ga", 0.9966, 0.501, 0.0947], ["In", 0.2508, 0.7486, 0.0949], ["Ga", 0.4897, 0.0051, 0.097], ["In", 0.75, 0.254, 0.096], ["Ga", 0.5023, 0.4951, 0.0956], ["In", 0.755, 0.7479, 0.0941], ["Sb", 0.1145, 0.3743, 0.0481], ["Sb", 0.3778, 0.1129, 0.0426], ["Sb", 0.122, 0.877, 0.0459], ["Sb", 0.3762, 0.6104, 0.0485], ["Sb", 0.6251, 0.3816, 0.0466], ["Sb", 0.8879, 0.1252, 0.0515], ["Sb", 0.6093, 0.8802, 0.0539], ["Sb", 0.8882, 0.6255, 0.0428], ["Ga", 0.0231, 0.2268, 0.0044], ["In", 0.2319, 0.9982, 0.9878], ["Ga", 0.0362, 0.7283, 1.0], ["In", 0.2338, 0.5021, 0.9966], ["Ga", 0.5227, 0.2325, 0.007], ["In", 0.7265, 0.0263, 0.0113], ["Ga", 0.5158, 0.7308, 0.013], ["In", 0.7426, 0.5168, 0.9937], ["O", 0.118, 0.1278, 0.9822], ["Ti", 0.495, 0.5481, 0.6403], ["O", 0.7441, 0.8829, 0.7466], ["O", 0.0792, 0.0919, 0.8063], ["O", 0.1791, 0.5174, 0.6563], ["O", 0.5439, 0.6332, 0.6818], ["O", 0.089, 0.7154, 0.7058], ["O", 0.7497, 0.238, 0.9138], ["O", 0.6478, 0.0192, 0.7843], ["O", 0.4871, 0.2784, 0.5871], ["Ti", 0.0122, 0.8899, 0.9116], ["O", 0.0814, 0.5505, 0.8989], ["O", 0.8483, 0.8682, 0.817], ["Ti", 0.0433, 0.4547, 0.6359], ["Ti", 0.9797, 0.7054, 0.6684], ["Ti", 0.5713, 0.2925, 0.6303], ["O", 0.1839, 0.7785, 0.892], ["O", 0.4221, 0.5045, 0.512], ["Ti", 0.7578, 0.0372, 0.7425], ["O", 0.9591, 0.2247, 0.9527], ["O", 0.2584, 0.2349, 0.8251], ["O", 0.9789, 0.5798, 0.6442], ["Ti", 0.3079, 0.6206, 0.7946], ["Ti", 0.4721, 0.371, 0.9195], ["O", 0.9837, 0.4793, 0.5186], ["Ti", 0.1179, 0.1167, 0.559], ["Ti", 0.8894, 0.1632, 0.5593], ["O", 0.8428, 0.4104, 0.9624], ["Ti", 0.2323, 0.4576, 0.9001], ["Ti", 0.0977, 0.8399, 0.7308], ["O", 0.7116, 0.1815, 0.7495], ["O", 0.3558, 0.5999, 0.6477], ["O", 0.6329, 0.1479, 0.9826], ["Ti", 0.329, 0.9043, 0.7864], ["Ti", 0.8621, 0.5435, 0.7725], ["Ti", 0.482, 0.8787, 0.9262], ["O", 0.3038, 0.4736, 0.7964], ["O", 0.5762, 0.0031, 0.5178], ["O", 0.2433, 0.8735, 0.7404], ["O", 0.4711, 0.7836, 0.6167], ["O", 0.8863, 0.2165, 0.809], ["O", 0.479, 0.1457, 0.826], ["Ti", 0.7203, 0.6495, 0.6845], ["Ti", 0.6984, 0.532, 0.8787], ["O", 0.6211, 0.8416, 0.9129], ["O", 0.0832, 0.2931, 0.7746], ["O", 0.903, 0.2905, 0.7394], ["Ti", 0.0196, 0.3783, 0.7304], ["Ti", 0.8681, 0.323, 0.9242], ["O", 0.5484, 0.3911, 0.7441], ["O", 0.2604, 0.6668, 0.5881], ["O", 0.3526, 0.4077, 0.6971], ["Ti", 0.4385, 0.3987, 0.5473], ["Ti", 0.2528, 0.502, 0.7047], ["Ti", 0.3676, 0.1683, 0.792], ["O", 0.9846, 0.0121, 0.6438], ["O", 0.626, 0.533, 0.8208], ["Ti", 0.2527, 0.5335, 0.6056], ["O", 0.5568, 0.5749, 0.592], ["O", 0.7893, 0.6317, 0.8586], ["O", 0.7034, 0.0399, 0.8999], ["O", 0.5914, 0.4068, 0.536], ["Ti", 0.1131, 0.7903, 0.8322], ["Ti", 0.2859, 0.9108, 0.6865], ["O", 0.6707, 0.2557, 0.8198], ["O", 0.4559, 0.2972, 0.9651], ["O", 0.5335, 0.4185, 0.6548], ["O", 0.7614, 0.4279, 0.7769], ["Ti", 0.5377, 0.652, 0.8296], ["Ti", 0.3403, 0.7446, 0.6268], ["O", 0.0311, 0.1242, 0.7206], ["O", 0.7776, 0.4092, 0.8762], ["Ti", 0.5487, 0.8215, 0.6649], ["O", 0.8013, 0.0408, 0.6871], ["O", 0.185, 0.6669, 0.8107], ["O", 0.0284, 0.768, 0.9456], ["Ti", 0.145, 0.6634, 0.9236], ["O", 0.4753, 0.749, 0.958], ["O", 0.6764, 0.7711, 0.6569], ["O", 0.6159, 0.6365, 0.9936], ["O", 0.0966, 0.1678, 0.8874], ["Ti", 0.7464, 0.9091, 0.917], ["O", 0.3149, 0.6101, 0.7322], ["Ti", 0.273, 0.9041, 0.8931], ["O", 0.9291, 0.4027, 0.6052], ["Ti", 0.996, 0.1685, 0.7743], ["O", 0.0161, 0.7993, 0.6293], ["O", 0.326, 0.288, 0.7588], ["Ti", 0.6229, 0.502, 0.7657], ["Ti", 0.6707, 0.3031, 0.874], ["O", 0.1264, 0.9882, 0.5836], ["Ti", 0.5957, 0.8737, 0.7741], ["O", 0.0215, 0.2142, 0.579], ["O", 0.7505, 0.5421, 0.6515], ["O", 0.1462, 0.1085, 0.5023], ["O", 0.0458, 0.8256, 0.7822], ["O", 0.4093, 0.8639, 0.8802], ["Ti", 0.0235, 0.3684, 0.5499], ["O", 0.3745, 0.0819, 0.5308], ["O", 0.13, 0.9713, 0.9319], ["O", 0.7697, 0.9195, 0.9684], ["O", 0.8851, 0.0431, 0.7604], ["O", 0.4243, 0.0849, 0.6123], ["Ti", 0.4426, 0.3126, 0.7219], ["O", 0.2027, 0.4053, 0.9471], ["O", 0.3647, 0.0241, 0.689], ["O", 0.4722, 0.2311, 0.6761], ["Ti", 0.5561, 0.6234, 0.9405], ["O", 0.9451, 0.5041, 0.7321], ["O", 0.5664, 0.9633, 0.6658], ["O", 0.6996, 0.3458, 0.6133], ["O", 0.8251, 0.1462, 0.6092], ["O", 0.513, 0.6042, 0.7663], ["Ti", 0.7347, 0.063, 0.6337], ["Ti", 0.8696, 0.7457, 0.849], ["Ti", 0.6101, 0.12, 0.9272], ["O", 0.1245, 0.3161, 0.5219], ["O", 0.6968, 0.5595, 0.9329], ["O", 0.7142, 0.5881, 0.7369], ["Ti", 0.5895, 0.1527, 0.7918], ["O", 0.2477, 0.8663, 0.8278], ["O", 0.5854, 0.4185, 0.885], ["O", 0.881, 0.2924, 0.5324], ["O", 0.3603, 0.2935, 0.5272], ["O", 0.3808, 0.756, 0.7731], ["Ti", 0.6341, 0.5378, 0.5476], ["O", 0.5734, 0.6389, 0.8829], ["Ti", 0.2192, 0.3624, 0.7921], ["O", 0.3664, 0.4569, 0.5916], ["O", 0.3819, 0.79, 0.6848], ["Ti", 0.0449, 0.1064, 0.9323], ["O", 0.3558, 0.3873, 0.8896], ["O", 0.7047, 0.9736, 0.5943], ["Ti", 0.7016, 0.9854, 0.5378], ["O", 0.7566, 0.869, 0.517], ["O", 0.6218, 0.1524, 0.6415], ["O", 0.269, 0.5905, 0.918], ["O", 0.2351, 0.1799, 0.5807], ["O", 0.0512, 0.9047, 0.8598], ["O", 0.8614, 0.8276, 0.8956], ["O", 0.126, 0.4516, 0.5886], ["O", 0.5521, 0.2319, 0.8987], ["O", 0.4806, 0.5073, 0.9447], ["O", 0.3988, 0.6354, 0.8366], ["Ti", 0.3727, 0.1723, 0.5692], ["O", 0.3273, 0.9146, 0.9452], ["O", 0.9681, 0.0595, 0.5339], ["Ti", 0.0245, 0.4663, 0.8581], ["O", 0.0037, 0.7032, 0.8516], ["O", 0.1353, 0.94, 0.6862], ["O", 0.5121, 0.0187, 0.9361], ["O", 0.3928, 0.8671, 0.4972], ["O", 0.1546, 0.4135, 0.8456], ["O", 0.9723, 0.3656, 0.8874], ["O", 0.6217, 0.6156, 0.4997], ["O", 0.7676, 0.5252, 0.5654], ["O", 0.8663, 0.692, 0.7818], ["O", 0.4693, 0.933, 0.7856], ["O", 0.7623, 0.1222, 0.5273], ["O", 0.2491, 0.8609, 0.634], ["O", 0.143, 0.6362, 0.9806], ["O", 0.2953, 0.0505, 0.7851], ["O", 0.9588, 0.8856, 0.7178], ["Ti", 0.9548, 0.0261, 0.6964], ["Ti", 0.1753, 0.1244, 0.8457], ["Ti", 0.4445, 0.695, 0.7301], ["O", 0.8517, 0.7072, 0.6924], ["Ti", 0.0913, 0.9211, 0.6295], ["Ti", 0.8742, 0.8309, 0.7674], ["O", 0.4877, 0.1809, 0.7532], ["O", 0.0435, 0.3607, 0.6778], ["O", 0.2626, 0.0367, 0.8715], ["O", 0.5514, 0.8049, 0.7262], ["Ti", 0.4787, 0.0839, 0.6596], ["O", 0.939, 0.0115, 0.9236], ["Ti", 0.793, 0.4521, 0.611], ["O", 0.6054, 0.7742, 0.8115], ["O", 0.9447, 0.4972, 0.8128], ["O", 0.1627, 0.4424, 0.7413], ["Ti", 0.7938, 0.2808, 0.7775]]}, "definitions": "The barrier for holes is the channel's valence edge less the insulator's, and that for electrons is the insulator's conduction edge less the channel's. By our own rule, the glass's valence edge passes over one filled level for every 20 anions, which in oxides usually puts it 0.2 to 0.7 eV under the highest, and with nitrogen can put it further. Its conduction edge passes over up to as many empty levels that are spread over fewer than ten atoms.", "notes_on_the_results": {"caveats": ["The channel has next to no gap in this calculation, and any that the real one has would lower the barrier for electrons."]}, "run_times": ["r²SCAN and HSE06 on the channel's crystal in our DFT code (8 atoms): 296 s on 16 vCPUs (Intel Xeon).", "melt, quench and vibrations of the glass with PET-MAD, 6 runs (105 atoms): 1,273 to 3,228 s each on 4 vCPUs (AMD EPYC, Intel Xeon).", "r²SCAN relaxation of the glass in our DFT code, 6 runs (105 atoms): 143 to 1,404 s each on 16 vCPUs (AMD EPYC, Intel Xeon).", "levels of the glass in our DFT code, once with HSE06 and twice with dielectric-dependent PBE0, 6 runs (105 atoms): 282 to 732 s each on 16 vCPUs (AMD EPYC).", "melt and quench of the insulator on the channel with PET-MAD, 10 runs (268 atoms): 802 to 1,639 s each on 16 vCPUs (AMD EPYC, Intel Xeon).", "r²SCAN relaxation of the stack in our DFT code, 10 runs (268 atoms): 388 to 1,316 s each on 16 vCPUs (AMD EPYC, Intel Xeon)."]}